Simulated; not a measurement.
{"formula": "Sr4ZnGa2", "space_group": "I4/mmm", "property": "orbital make-up of the electronic states", "method": {"name": "r²SCAN, with Löwdin's projections of the states", "program": "our DFT code", "known_error": "In our tests on 61 crystals, our DFT code and VASP agreed within 0.05 eV on a centre and 1 point on a share nine times in ten, but another choice of orbitals often changes a share by 10 to 60% of itself, and typically moves a centre by 0.1 eV, or by 0.3 for an early metal's d and 0.7 for a metal's p."}, "notes": ["Our DFT code projects the states on free atoms' orbitals, made orthogonal by Löwdin's method, and our own script averages over energy, so counts and shares are approximate.", "A shell's centre is the mean energy of the middle 80% of its filled states, over all its element's atoms, and its marks are the means around their 10% and 90% points. Its count includes its share of the bonds, so a formally empty shell has one too.", "In our tests against measurement (in arXiv:1505.05245 and arXiv:2007.11150), r²SCAN put the d states of Zn and Cd 1.6 to 3.2 eV too high.", "Energies are from the Fermi level, and states are counted down to −17 eV. A shell may have gaps between its marks, so its centre is a mean and needn't be a level. Weight in a distant band can pull a mark far out, and the centre too.", "Densities of states are of both spins, and are converged to about 5%, except beside narrow peaks and in dips. Those at the Fermi level are averaged over about 0.1 eV, so beside a steep edge they take in its tail.", "The rest of the states lies in shells that aren't named, such as most elements' outer s, or in no orbital, as between the atoms. Most metals' empty p shells aren't projected on, so their neighbours' counts and shares take in part of that weight.", "The empty d shell of Sr is projected on for the shares, and not for the counts.", "The d shell of Sr is wide enough to take in part of the neighbours' states, so its weight at the Fermi level can be too high."], "caution": "The crystal's structure or ground state is in some doubt; see the notes after the results.", "values": {"filled_shells": {"Zn 3d": {"electrons_per_atom": 10.0, "centre_eV": -7.14, "lower_mark_eV": -7.2, "upper_mark_eV": -7.1}, "Ga 4s": {"electrons_per_atom": 1.7, "centre_eV": -5.55, "lower_mark_eV": -6.4, "upper_mark_eV": -3.4}, "Ga 4p": {"electrons_per_atom": 3.1, "centre_eV": -0.89, "lower_mark_eV": -2.2, "upper_mark_eV": -0.2}}, "states_at_the_fermi_level_per_eV_per_atom": 0.57, "mean_states_per_eV_per_atom_in_ranges_from_the_fermi_level": {"−1.5 to 0 eV": 0.78, "−0.3 to 0 eV": 0.81, "0 to 0.3 eV": 0.52, "0 to 1.5 eV": 0.52}, "shares_at_the_fermi_level_percent": {"Ga 4p": 46, "Sr 4d": 41, "Ga 4s": 1, "the rest": 12}, "states_at_the_fermi_level_per_eV_per_atom_of_its_element": {"Sr 4d": 0.41, "Zn 3d": 0.005, "Ga 4s": 0.019, "Ga 4p": 0.93}}, "structure": {"cell": {"a": 7.789, "c": 7.713}, "sites": [["Sr", "8f", 0.25, 0.25, 0.25], ["Zn", "2a", 0, 0, 0], ["Ga", "4c", 0, 0.5, 0]], "relaxed_in": "r²SCAN", "starting_structure": "a calculated one from the Alexandria database"}, "ground_state": {"method": "r²SCAN", "program": "our DFT code", "energy_above_hull_meV_per_atom": 86, "magnetic_order": "antiferromagnetic"}, "notes_on_the_results": {"notes": ["Within 1.5 eV of the Fermi level the density of states, per eV and atom and averaged over about 0.1 eV, is highest (1.08) at −0.45 eV. It stays above half of that from −1.13 to +0.03 eV. Within 1.5 eV of the Fermi level it is lowest (0.27) at +0.35 eV.", "The remaining notes are on the crystal's structure and ground state.", "Only some starts reach its moments, and DFT often gives such a metal moments that the real one lacks, so this one's may not be real."]}, "run_times": {"this_property": ["Our DFT code, r²SCAN single point with density of states, 2 runs (14 atoms, 5×5×5 k-mesh, 9×9×9 k-mesh for the density of states, spin-polarised): 53 to 57 s each on 16 vCPUs (AMD EPYC).", "Of these, the runs added for the analysis of the shells (methods run: r²SCAN) used 14 vCPU-minutes.", "Of these, the runs added for the analysis of the Fermi level (methods run: r²SCAN) used 15 vCPU-minutes.", "A calculation may also rest on runs that weren't added for it."]}}